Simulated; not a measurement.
{"formula": "GdCu2O4", "space_group": "C2/c", "property": "shifts of the vibrations at Γ with pressure", "method": {"name": "harmonic modes at Γ, from force constants by displacements in r²SCAN, in cells with 2% less and more volume, with the shape and atoms relaxed, in the same magnetic order", "program": "The DFT code, with our own scripts for the modes and their slopes", "known_error": "We haven't tested a magnet's slopes against measurement, but in 14 insulators without moments, half of 62 measured slopes, all under 10 cm⁻¹ per GPa, were met within 0.4."}, "notes": ["A Grüneisen parameter is −d ln ν/d ln V, and a slope is that times the frequency over the bulk modulus, both at zero pressure and 0 K.", "In our tests, two codes' Grüneisen parameters differed by up to 0.15 for lines above 170 cm⁻¹, and mostly by up to 0.4 for those from 90 to 150, and none under 90 was compared. For a line near 90 cm⁻¹ that pressure softens fast, they were −5.9 and −4.4.", "Polar modes are taken at their transverse frequencies.", "The magnetic order lowers the symmetry, and so splits some lines. Their means are given.", "The cell's angles change too, so the axes' changes needn't add up to the volume's.", "The remaining notes are on the crystal's structure and ground state.", "r²SCAN can choose the wrong magnetic order, or give one to a crystal that really has none."], "caution": "The crystal's structure or ground state is in some doubt; see the notes after the results.", "values": {"highest_mode_slope_cm-1_per_GPa": 4.2, "highest_mode_gruneisen_parameter": 1.1, "least_gruneisen_parameter_of_modes_from_50_cm-1": 0.1, "modes": [{"frequency_cm-1": 142, "symmetry": "Bg", "allowed_in": "Raman", "gruneisen_parameter": 1.4, "slope_cm-1_per_GPa": 1.2, "kinetic_energy_and_motion": "Gd 99%"}, {"frequency_cm-1": 142, "symmetry": "Bu", "allowed_in": "infrared", "gruneisen_parameter": 0.6, "slope_cm-1_per_GPa": 0.5, "kinetic_energy_and_motion": "Cu 65%, Gd 34%"}, {"frequency_cm-1": 145, "symmetry": "Au", "allowed_in": "infrared", "gruneisen_parameter": 1.3, "slope_cm-1_per_GPa": 1.1, "kinetic_energy_and_motion": "Cu 62%, Gd 31%"}, {"frequency_cm-1": 148, "symmetry": "Bg", "allowed_in": "Raman", "gruneisen_parameter": 1.4, "slope_cm-1_per_GPa": 1.2, "kinetic_energy_and_motion": "Gd 99%"}, {"frequency_cm-1": 154, "symmetry": "Bu", "allowed_in": "infrared", "gruneisen_parameter": 1.3, "slope_cm-1_per_GPa": 1.2, "kinetic_energy_and_motion": "Gd 47%, Cu 46%"}, {"frequency_cm-1": 160, "symmetry": "Ag", "allowed_in": "Raman", "gruneisen_parameter": 1.9, "slope_cm-1_per_GPa": 1.8, "kinetic_energy_and_motion": "Gd 100%"}, {"frequency_cm-1": 169, "symmetry": "Au", "allowed_in": "infrared", "gruneisen_parameter": 1.0, "slope_cm-1_per_GPa": 1.0, "kinetic_energy_and_motion": "Cu 88%"}, {"frequency_cm-1": 179, "symmetry": "Bu", "allowed_in": "infrared", "gruneisen_parameter": 0.3, "slope_cm-1_per_GPa": 0.3, "kinetic_energy_and_motion": "Cu 77%, O 15%"}, {"frequency_cm-1": 184, "symmetry": "Au", "allowed_in": "infrared", "gruneisen_parameter": 1.52, "slope_cm-1_per_GPa": 1.7, "kinetic_energy_and_motion": "Cu 71%"}, {"frequency_cm-1": 194, "symmetry": "Au", "allowed_in": "infrared", "gruneisen_parameter": 1.26, "slope_cm-1_per_GPa": 1.5, "kinetic_energy_and_motion": "Cu 66%, O 34%"}, {"frequency_cm-1": 196, "symmetry": "Bu", "allowed_in": "infrared", "gruneisen_parameter": 0.1, "slope_cm-1_per_GPa": 0.1, "kinetic_energy_and_motion": "Cu 85%"}, {"frequency_cm-1": 201, "symmetry": "Au", "allowed_in": "infrared", "gruneisen_parameter": 1.07, "slope_cm-1_per_GPa": 1.3, "kinetic_energy_and_motion": "Cu 82%"}, {"frequency_cm-1": 251, "symmetry": "Bu", "allowed_in": "infrared", "gruneisen_parameter": 1.07, "slope_cm-1_per_GPa": 1.6, "kinetic_energy_and_motion": "Cu 66%, O 22%"}, {"frequency_cm-1": 266, "symmetry": "Bu", "allowed_in": "infrared", "gruneisen_parameter": 0.95, "slope_cm-1_per_GPa": 1.5, "kinetic_energy_and_motion": "Cu 74%, O 21%"}, {"frequency_cm-1": 287, "symmetry": "Ag", "allowed_in": "Raman", "gruneisen_parameter": 1.88, "slope_cm-1_per_GPa": 3.2, "kinetic_energy_and_motion": "O 100%"}, {"frequency_cm-1": 311, "symmetry": "Au", "allowed_in": "infrared", "gruneisen_parameter": 0.89, "slope_cm-1_per_GPa": 1.7, "kinetic_energy_and_motion": "Cu 90%"}, {"frequency_cm-1": 312, "symmetry": "Bg", "allowed_in": "Raman", "gruneisen_parameter": 1.7, "slope_cm-1_per_GPa": 3.2, "kinetic_energy_and_motion": "O 99%"}, {"frequency_cm-1": 323, "symmetry": "Bg", "allowed_in": "Raman", "gruneisen_parameter": 1.72, "slope_cm-1_per_GPa": 3.3, "kinetic_energy_and_motion": "O 99%"}, {"frequency_cm-1": 326, "symmetry": "Ag", "allowed_in": "Raman", "gruneisen_parameter": 1.57, "slope_cm-1_per_GPa": 3.1, "kinetic_energy_and_motion": "O 100%"}, {"frequency_cm-1": 349, "symmetry": "Bu", "allowed_in": "infrared", "gruneisen_parameter": 1.3, "slope_cm-1_per_GPa": 2.7, "kinetic_energy_and_motion": "O 93%"}, {"frequency_cm-1": 372, "symmetry": "Bu", "allowed_in": "infrared", "gruneisen_parameter": 1.11, "slope_cm-1_per_GPa": 2.5, "kinetic_energy_and_motion": "O 93%"}, {"frequency_cm-1": 385, "symmetry": "Bg", "allowed_in": "Raman", "gruneisen_parameter": 1.24, "slope_cm-1_per_GPa": 2.9, "kinetic_energy_and_motion": "O 100%; stretches Cu–O"}, {"frequency_cm-1": 411, "symmetry": "Au", "allowed_in": "infrared", "gruneisen_parameter": 1.13, "slope_cm-1_per_GPa": 2.8, "kinetic_energy_and_motion": "O 85%"}, {"frequency_cm-1": 425, "symmetry": "Ag", "allowed_in": "Raman", "gruneisen_parameter": 1.52, "slope_cm-1_per_GPa": 3.9, "kinetic_energy_and_motion": "O 100%; stretches Cu–O"}, {"frequency_cm-1": 439, "symmetry": "Au", "allowed_in": "infrared", "gruneisen_parameter": 1.08, "slope_cm-1_per_GPa": 2.8, "kinetic_energy_and_motion": "O 92%"}, {"frequency_cm-1": 463, "symmetry": "Bu", "allowed_in": "infrared", "gruneisen_parameter": 1.4, "slope_cm-1_per_GPa": 3.9, "kinetic_energy_and_motion": "O 70%, Cu 30%; stretches Cu–O"}, {"frequency_cm-1": 467, "symmetry": "Bg", "allowed_in": "Raman", "gruneisen_parameter": 1.27, "slope_cm-1_per_GPa": 3.5, "kinetic_energy_and_motion": "O 100%"}, {"frequency_cm-1": 498, "symmetry": "Au", "allowed_in": "infrared", "gruneisen_parameter": 1.42, "slope_cm-1_per_GPa": 4.2, "kinetic_energy_and_motion": "O 77%, Cu 23%; stretches Cu–O"}, {"frequency_cm-1": 501, "symmetry": "Ag", "allowed_in": "Raman", "gruneisen_parameter": 1.3, "slope_cm-1_per_GPa": 3.9, "kinetic_energy_and_motion": "O 100%; stretches Cu–O"}, {"frequency_cm-1": 501, "symmetry": "Bu", "allowed_in": "infrared", "gruneisen_parameter": 1.31, "slope_cm-1_per_GPa": 4.0, "kinetic_energy_and_motion": "O 74%, Cu 26%; stretches Cu–O"}, {"frequency_cm-1": 513, "symmetry": "Au", "allowed_in": "infrared", "gruneisen_parameter": 1.3, "slope_cm-1_per_GPa": 4.0, "kinetic_energy_and_motion": "O 75%, Cu 25%; stretches Cu–O"}, {"frequency_cm-1": 525, "symmetry": "Ag", "allowed_in": "Raman", "gruneisen_parameter": 1.23, "slope_cm-1_per_GPa": 3.9, "kinetic_energy_and_motion": "O 100%; stretches Cu–O"}, {"frequency_cm-1": 527, "symmetry": "Bg", "allowed_in": "Raman", "gruneisen_parameter": 0.96, "slope_cm-1_per_GPa": 3.0, "kinetic_energy_and_motion": "O 100%; stretches Cu–O"}, {"frequency_cm-1": 545, "symmetry": "Bg", "allowed_in": "Raman", "gruneisen_parameter": 1.24, "slope_cm-1_per_GPa": 4.0, "kinetic_energy_and_motion": "O 100%; stretches Cu–O"}, {"frequency_cm-1": 582, "symmetry": "Bu", "allowed_in": "infrared", "gruneisen_parameter": 1.25, "slope_cm-1_per_GPa": 4.3, "kinetic_energy_and_motion": "O 77%, Cu 23%; stretches Cu–O"}, {"frequency_cm-1": 589, "symmetry": "Ag", "allowed_in": "Raman", "gruneisen_parameter": 0.92, "slope_cm-1_per_GPa": 3.3, "kinetic_energy_and_motion": "O 100%; stretches Cu–O"}, {"frequency_cm-1": 604, "symmetry": "Au", "allowed_in": "infrared", "gruneisen_parameter": 1.22, "slope_cm-1_per_GPa": 4.4, "kinetic_energy_and_motion": "O 77%, Cu 23%; stretches Cu–O"}, {"frequency_cm-1": 615, "symmetry": "Bu", "allowed_in": "infrared", "gruneisen_parameter": 1.12, "slope_cm-1_per_GPa": 4.1, "kinetic_energy_and_motion": "O 78%, Cu 22%; stretches Cu–O"}, {"frequency_cm-1": 643, "symmetry": "Au", "allowed_in": "infrared", "gruneisen_parameter": 1.1, "slope_cm-1_per_GPa": 4.2, "kinetic_energy_and_motion": "O 87%; stretches Cu–O"}], "bulk_modulus_GPa": 167, "percent_change_of_axes_for_1_percent_of_volume": {"a": 0.42, "b": 0.17, "c": 0.38}}, "structure": {"cell": {"a": 7.926, "b": 9.613, "c": 5.656, "beta": 133.74}, "sites": [["Gd", "4e", 0, 0.3754, 0.25], ["Cu", "4a", 0, 0, 0], ["Cu", "4c", 0.25, 0.25, 0], ["O", "8f", 0.1526, 0.178, 0.1901], ["O", "8f", 0.2145, 0.4244, 0.1019]], "relaxed_in": "r²SCAN", "starting_structure": "a calculated one from the Materials Project"}, "ground_state": {"method": "r²SCAN", "program": "dft", "energy_above_hull_meV_per_atom": 0, "magnetic_order": "antiferromagnetic"}, "notes_on_the_results": {"notes": ["A separate calculation of its harmonic spectrum, by frozen waves, found no imaginary mode at its own wavevectors.", "The remaining notes are on the crystal's structure and ground state.", "Without a U, the gap in r²SCAN of a compound with moments on an open d shell can be several times too narrow."]}, "run_times": {"this_property": ["r²SCAN relaxation in a fixed cell, 7 runs (14 atoms, 245 k-points, spin-polarised): from 36 s (1 step) to 1.9 min (5 steps) on 16 vCPUs, summing to 8.3 min.", "r²SCAN finite-difference Γ-point phonons with their ground state, 3 runs (14 atoms, 245 k-points, spin-polarised): 23 to 28 min each on 16 vCPUs (AMD EPYC), summing to 75 min.", "Together these used 22 vCPU-hours."]}}